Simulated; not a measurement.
{"formula": "La2Ni4PdGa3", "space_group": "P-4m2", "property": "magnetic ground state among collinear orders", "method": {"name": "r²SCAN", "program": "dft", "known_error": "On metals of V to Ni other than oxides and halides in our tests, it told rightly whether a magnet has a net moment or is an antiferromagnet in 82 of 96, made strong magnets' net moments 14% too large on average, and gave moments to 13 of 22 that have no magnetic order. Its competing phases and elements may have used any of our builds. Put on one zero, their energies agreed within 0.13 meV per atom in nine of ten, but about one magnetic run in fifty ended in another state."}, "notes": ["The moments are spins alone, and a site's is that within a sphere whose radius is about 0.4 of its atom's shortest bond.", "A label such as Ni1 counts that element's sites, in the structure's order.", "Moments that are too large can reverse the polarisation's sign, as they do in iron.", "In our tests r²SCAN made most magnetic metals' net moments too large, a few by over half. A weak moment can be several times too large, and even a large one may not be real."], "caution": "Some of these results are doubtful; see the notes after them.", "structure": {"cell": {"a": 4.11, "c": 10.242}, "sites": [["La", "2g", 0, 0.5, 0.2512], ["Ni", "1a", 0, 0, 0], ["Ni", "1b", 0.5, 0.5, 0], ["Ni", "2g", 0, 0.5, 0.6446], ["Pd", "1c", 0.5, 0.5, 0.5], ["Ga", "1d", 0, 0, 0.5], ["Ga", "2g", 0, 0.5, 0.8813]], "relaxed_in": "r²SCAN", "starting_structure": "a calculated one from the Alexandria database"}, "values": {"magnetic_order": "ferromagnetic", "kind_of_order_is_decided_in_this_method": false, "net_moment_μB_per_formula_unit": 0.58, "magnetisation_T": 0.039, "site_moments_μB": {"Ni1": 0.31, "Ni2": 0.3}, "spin_polarisation_at_fermi_level_percent": -4, "list_of_orders": [{"order": "no moments", "energy_meV_per_magnetic_atom": -0.6}, {"order": "spins opposed in all of the Ni1–Ni1 pairs at 10.24 Å", "energy_meV_per_magnetic_atom": 0.0}, {"order": "parallel spins", "energy_meV_per_magnetic_atom": 0}]}, "ground_state": {"method": "r²SCAN", "program": "dft", "energy_above_hull_meV_per_atom": 69}, "notes_on_the_results": {"notes": ["By their coarse meshes of k-points, the list's energies can be several meV off.", "The polarisation is averaged over about 0.1 eV, and is negative since it favours the minority spin.", "The magnetic order is undecided, since the lowest states are too close to rank with confidence. One of them has opposed spins and no net moment, and the values are for another. DFT often gives a metal weak moments that the real one lacks, so this one's may not be real.", "No state is clearly lower than this one, of those found from ten collinear starts. The list's distances and energies, per magnetic atom, are from rougher runs with fewer k-points, on the structure relaxed from parallel spins. With the full k-points, and relaxed only where that promised a gain, the best other state (spins opposed in all of the pairs at 10.24 Å) lies 0.2 meV per magnetic atom lower. That is so slight that parallel spins are shown by convention. The atoms that count as magnetic here are half of the Ni."]}}